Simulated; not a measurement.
{"formula": "BeZnSi2P4", "space_group": "I-4", "property": "point defect", "of": {"defect": "Al on Si's site", "site": ["Si", "2b", 0, 0, 0.5]}, "method": {"name": "HSE06 supercell at one k-point, with the atoms held where r²SCAN left them after a search in PBEsol, and corrected for its size", "program": "VASP 6.6.1, with our DFT code for the band gap and the permittivities, and pydefect 0.10.1 for the correction", "known_error": "Only two deep acceptors' levels were checked, which were 0.06 and 0.13 eV deeper than measured."}, "notes": ["Charges from +1 to −1 were calculated, in a supercell of 48 atoms whose images lie 9.8 Å apart. There, at one mean-value k-point, away from Γ, VASP relaxed nine defect structures with PBEsol, and then, with r²SCAN, the best at each charge that the defect held. A relaxation stops, often at its first step in the second functional, once it is predicted to gain under 4 meV more in the first or 8 meV in the second, and that gain is counted. One that runs out of steps may have up to 50 meV left. The size correction (after Kumagai and Oba) uses a static permittivity of 10.5 to 10.8 by axis. Of two sites it is on the one that is lowest at a charge of −1, by 0.19 eV in PBEsol. Its other charges were started only there, and on another site its levels may differ.", "Only the nearest neighbours are listed, so longer bonds may be left out.", "The remaining notes are on the crystal's structure and ground state.", "The gap in r²SCAN is typically 20 to 30% too narrow, by our tests."], "caution": "Some of these results are doubtful; see the notes after them.", "structure": {"cell": {"a": 5.242, "c": 10.356}, "sites": [["Be", "2a", 0, 0, 0], ["Zn", "2c", 0, 0.5, 0.25], ["Si", "2b", 0, 0, 0.5], ["Si", "2d", 0, 0.5, 0.75], ["P", "8g", 0.2372, 0.2519, 0.8803]], "relaxed_in": "r²SCAN", "starting_structure": "a calculated one from the Open Quantum Materials Database"}, "values": {"host_band_gap_eV": 1.97, "stable_charges": [0, -1], "transition_levels": [{"charges": "0/-1", "above_valence_band_eV": null, "below_conduction_band_eV": null}]}, "ground_state": {"method": "r²SCAN", "program": "our DFT code", "energy_above_hull_meV_per_atom": 10, "magnetic_order": "none"}, "notes_on_the_results": {"notes": ["VASP then ran HSE06 on two of the defect's structures and on the perfect cell, with the atoms held. Those are the states that were stable in r²SCAN or might become so, and the hybrid hasn't tested any other charge. The valence-band top is the perfect cell's highest level, moved by r²SCAN's step from its k-point to the true top, and the gap of 2.0 eV is HSE06's by our DFT code.", "A carrier is widely spread in the hybrid. In so small a cell its exchange with itself and the size correction then make its level too deep, so that isn't settled. In our tests such acceptors came out 0.15 to 0.35 eV deeper than measured.", "As the Fermi level rises through the gap, the defect's charge goes from 0 to −1. (0/−1) isn't settled, and came out 0.29 eV above the valence-band top and 1.68 eV below the conduction-band bottom. No positive state was found to be stable in the gap.", "Counting from the valence-band top, the study from r²SCAN's energies, in the same gap, has (0/−1) shallow, about 0.069 eV from the valence-band top by a hydrogen-like model.", "At a charge of −1, it has 4 P at 2.34 Å, where Si had 4 P at 2.26 Å. At a charge of 0, with one unpaired electron, it has 4 P at 2.34 Å, where Si had 4 P at 2.26 Å.", "At a charge of 0 a carrier has a wide orbital, which in so small a cell gains up to 0.15 eV too much by exchange with itself, so it may be bound that much less."]}, "run_times": {"this_property": ["Our DFT code, r²SCAN single point (8 atoms, 75 k-points): 6 s on 4 vCPUs (AMD EPYC).", "Our DFT code, HSE06 single point with band energies (8 atoms, 75 k-points, bands at 4 k-points): 61 s on 16 vCPUs (AMD EPYC).", "Our DFT code, r²SCAN single point with band energies (8 atoms, 128 k-points, bands at 4 k-points): 9 s on 4 vCPUs (AMD EPYC).", "Our DFT code, r²SCAN DFPT Γ-point phonons, permittivity and Born charges with their ground state (8 atoms, 5×5×5 k-mesh, further k-points of its own for the field's response): 15 s on 16 vCPUs (AMD EPYC).", "pydefect, finite-size charge corrections, 9 runs: 2 to 3 s each on 4 vCPUs (AMD EPYC), summing to 24 s.", "Its runs, timed or not, include those on the perfect crystal, and the semilocal search for the defect's structures."]}}